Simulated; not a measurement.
{"formula": "Sn3N4", "space_group": "Fd-3m", "property": "the elastic constants, and the bulk, shear and Young's moduli", "method": {"name": "small strains, starting from the crystal as relaxed in vdW-DF3-opt2", "program": "VASP 6.6.1", "run_in": "vdW-DF3-opt2", "as_run": ["VASP strained the relaxed crystal, in vdW-DF3-opt2."], "in_general": "The cell is strained slightly along each independent direction, its atoms are relaxed, and the elastic constants are read from the stresses, in the ground state's own method and magnetic order. The moduli are Hill's means for a dense polycrystal at 0 K. They say how a perfect crystal gives at first, and nothing of when it yields or breaks. Our DFT code, VASP or ABINIT gives the forces and stresses, and our own scripts fit the constants to them. Outside our DFT code they also relax the atoms, and they correct VASP's stress for its cutoff."}, "notes": ["VASP strained the relaxed crystal, in vdW-DF3-opt2."], "values": {"bulk_modulus_in_GPa": 167, "shear_modulus_in_GPa": 96, "Young's_modulus_in_GPa": 242}, "structure": {"origin_choice": 2, "cell": {"a": 9.085}, "sites": [["Sn", "8a", 0.125, 0.125, 0.125], ["Sn", "16d", 0.5, 0.5, 0.5], ["N", "32e", 0.2591, 0.2591, 0.2591]], "relaxed_in": "vdW-DF3-opt2", "starting_structure": "a calculated one from the Materials Project"}, "notes_on_the_results": {"notes": ["Elastic constants in GPa (atoms relaxed under strains of about 1%): C₁₁ = 252, C₁₂ = 125, C₄₄ = 127.", "A polycrystal, by Hill's mean: bulk modulus 167 GPa, shear modulus 96.0 GPa, Young's modulus 242 GPa, Poisson's ratio 0.26."]}, "run_times": {"this_calculation": ["The learned potential PET-OMat, finite-difference Hessian to precondition DFT's relaxation, 2 runs (14 atoms): 8 to 9 s each on 4 vCPUs (Intel Xeon).", "VASP, vdW-DF3-opt2 relaxation in a fixed cell for the elastic constants, 2 runs (14 atoms, 9×9×9 k-mesh, 3 steps): 14 to 15 min each on 16 vCPUs (AMD EPYC).", "Together these used 7.5 vCPU-hours."]}}